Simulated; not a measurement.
{"formula": "Co5ZnGa4", "space_group": "P4/mmm", "property": "magnetocrystalline anisotropy and orbital moments", "method": {"name": "r²SCAN with spin–orbit coupling, in the projected form, by second variation, summed by tetrahedra", "program": "dft", "known_error": "On 20 ferromagnetic metals in our tests, given their measured structures and orders, it had the measured easy direction for 16 and the anisotropy constant within a factor of two for 10, but another order can reverse its sign. r²SCAN has no unique form for spins that can tilt. On 60 random magnets with small cells, in the DFT code but with smearing, older PAW data and coarser k-meshes, the spin–orbit part in its multicollinear form, which we trust less, differed from the projected form's by a median of 21%, and had the other sign for 6. In the projected form, second variation came within 10% of self-consistent runs for 56 of the 58 of those that had both."}, "notes": ["The anisotropy is for 0 K, and includes the dipolar energy. We haven't tested the orbital moments against measurements.", "The remaining notes are on the crystal's structure and ground state.", "r²SCAN puts the magnetic metals Cr, Fe and Co too low in energy beside many of their compounds, so one that has been made can seem unstable, most of all where that element is among its competing phases.", "r²SCAN can give a metal moments that are too large, or that the real one lacks, and can choose the wrong order."], "caution": "The crystal's structure or ground state is in some doubt; see the notes after the results.", "values": {"anisotropy_constant_MJ_per_m3": 0.69, "anisotropy_energy_meV_per_magnetic_atom": 0.1, "easy_axis": "a", "hard_axis": "c", "direction_is_clear_of_the_k_point_error": true, "orbital_moments_μB": {"spins along a": {"Co1": 0.034, "Co2": 0.038, "Co3": 0.065}, "spins along b": {"Co1": 0.039, "Co2": 0.041, "Co3": 0.052}}}, "structure": {"cell": {"a": 2.882, "c": 14.089}, "sites": [["Co", "1a", 0, 0, 0], ["Co", "2g", 0, 0, 0.1991], ["Co", "2g", 0, 0, 0.3973], ["Zn", "1d", 0.5, 0.5, 0.5], ["Ga", "2h", 0.5, 0.5, 0.1003], ["Ga", "2h", 0.5, 0.5, 0.3019]], "relaxed_in": "r²SCAN", "starting_structure": "a calculated one from the Alexandria database"}, "ground_state": {"method": "r²SCAN", "program": "dft", "energy_above_hull_meV_per_atom": 19, "magnetic_order": "antiferromagnetic"}, "notes_on_the_results": {"notes": ["In the calculated order, spins are opposed in all of the Co2–Co3 pairs at 2.79 Å and in all of the Co1–Co2 pairs at 2.81 Å. An element's sites are numbered as they come in the structure. The real crystal's pattern can be another.", "Spin–orbit coupling is added to the collinear state by second variation. In r²SCAN the spin moments within atomic spheres are Co1 ±0.81, Co2 ±0.83, Co3 ±1.07 μB.", "The easiest direction is a. Spins along b cost 0.101 meV per magnetic atom more, and along c, the hardest, 0.112. The barrier between the first two is K = 0.69 MJ/m³, to within about 0.01 from the k-points and how they are summed. The order has less symmetry than the crystal, and this is for the domain whose spins are reversed by the shortest step along b and kept by that along a.", "In meV per magnetic atom, the energy along b less that along a is made of +0.094 from spin–orbit coupling in second variation with smearing, +0.001 from removing the smearing and +0.006 from the dipolar fields between the atoms (without a sample's shape). Half the change in each element's spin–orbit energy is Co +0.090, Zn −0.001, Ga +0.003. That splits what two elements cause together equally between them, and would add up to the first part if second order were exact.", "Orbital moments are means over a site's atoms, projected on orthogonalised (Löwdin) atomic orbitals, in second variation, and positive where parallel to the atom's spin.", "The dipolar part is summed over the spin density of the run without spin–orbit coupling. It leaves out each atom's field on itself, taking an atom to be all the points that lie nearest to it. With touching spheres as the atoms, it would be +0.005 meV per magnetic atom, in place of +0.006.", "In its projected form, r²SCAN sees the spin density only along the direction that is being tested, so a tilt of the spins away from that direction has no exchange field.", "The finest k-mesh has 1,440 points. The directions' energies are summed on it by tetrahedra, which have no smearing but converge more slowly with the k-mesh. The density, the spin and orbital moments and the elements' shares have a Gaussian smearing of 0.1 eV. The PAW data and the cutoff, of 561 eV, are the defaults of the DFT code.", "The remaining notes are on the crystal's structure and ground state.", "In its magnetic order, a distortion strains the crystal by up to 2.2%, which is averaged out in the structure that is given."]}, "run_times": {"this_property": ["r²SCAN single point (20 atoms, 180 k-points, spin-polarised): 27 s on 8 vCPUs (Intel Xeon).", "NumPy and SciPy, dipolar sum over the spin density: 7 s on 8 vCPUs (Intel Xeon).", "r²SCAN single point with force-theorem magnetic anisotropy, continued from the converged state, 2 runs (20 atoms, 180 k-points, spin-polarised): 2.2 min and 8.1 min (1,440-point k-mesh for the non-self-consistent bands) on 8 vCPUs (Intel Xeon).", "Together these used 87 vCPU-minutes."]}}